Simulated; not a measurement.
{"formula": "Ti6C2O", "space_group": "P4_2/mnm", "property": "dilute substitutional solute", "of": {"solute": "N", "on_the_site_of": "O"}, "method": {"name": "r²SCAN supercell, relaxed in a fixed cell and corrected for its strain", "program": "dft", "known_error": "In pure non-magnetic metals, plain r²SCAN missed 22 measured heats of solution by 0.13 eV on average and up to 0.5, 32 changes of volume by 0.6 Å³ and up to 3.8, with transition metals' the worst, and 18 bindings with a vacancy by 0.07 eV and up to 0.2, and all three heats at saturation were 0.3 to 0.7 eV too high; no compound was checked."}, "notes": ["One atom of N took the place of one of O in a supercell of 72 atoms that repeats every 10.0 Å, and the atoms were relaxed in the fixed cell."], "structure": {"cell": {"a": 4.987, "c": 9.24}, "sites": [["Ti", "4f", 0.2987, 0.2987, 0], ["Ti", "8j", 0.296, 0.296, 0.3355], ["C", "4e", 0, 0, 0.3311], ["O", "2a", 0, 0, 0]], "relaxed_in": "r²SCAN", "starting_structure": "a calculated one from the Open Quantum Materials Database"}, "values": {"replaces": "O", "heat_of_solution_from_its_element_eV": -4.33, "chemical_potential_of_the_replaced_atom_for_that_heat_from_its_element_eV": -6.04, "heat_of_solution_at_saturation_eV": 0.01, "change_of_volume_Å3_per_solute_atom": 0.7}, "ground_state": {"method": "r²SCAN", "program": "dft", "energy_above_hull_meV_per_atom": 4, "magnetic_order": "none"}, "notes_on_the_results": {"notes": ["Its heat of solution on O is −4.33 eV, counted from N₂ molecules, so dissolving it gives off heat. That is for the growth of the host that favours the solute most, with a chemical potential, counted from the element at 0 K, of −6.04 eV for O, in equilibrium with solid Ti₃O from our own calculations and solid Ti₆O from the Materials Project. At saturation the heat on O is 0.01 eV, with chemical potentials, counted from the elements at 0 K, of −4.34 eV for N and −6.04 eV for O, in equilibrium with solid Ti₃C₂ from Alexandria, solid Ti₃O from our own calculations, solid Ti₆O from the Materials Project and solid Ti₆CN₂ from Alexandria. That heat depends on how stable solid Ti₃C₂, solid Ti₃O and solid Ti₆CN₂ really are, for which only a predicted structure was used. With little or no cost even then, it may dissolve far beyond the dilute limit, or form a compound that isn't listed. The other elements' sites weren't calculated, and may be cheaper.", "Relaxing moves the nearest atoms: 6 Ti by 0.01 Å inwards. The N stays on the site, and as nearest neighbours has 6 Ti at 2.08 Å. By the cell's stress and the host's bulk modulus, each atom of N would swell the crystal by 0.7 Å³, or 5% of a mean atom's volume. This state has no moments, and no run started with one on the solute.", "No site between the atoms was calculated. The cell was relaxed again after the N had been pushed 0.3 Å off its place, so that no symmetry could hold it. That gained no more than 0.02 eV. A lower form may still have been missed. Zero-point motion and the entropy of vibrations are left out."]}, "run_times": {"this_property": ["Choice of a supercell: 2 s on 16 vCPUs (AMD EPYC).", "r²SCAN single point (18 atoms, 576 k-points): 24 s on 4 vCPUs (AMD EPYC 9R45).", "r²SCAN single point, 4 runs: from 18 s (18 atoms, 576 k-points) to 1.9 min (72 atoms, 144 k-points) on 16 vCPUs (Intel Xeon), summing to 4.2 min.", "r²SCAN relaxation in a fixed cell, 3 runs (72 atoms, 16 k-points): from 25 s (4 steps) to 2.9 min (5 steps) on 16 vCPUs (Intel Xeon), summing to 3.8 min.", "Together these used 2.2 vCPU-hours.", "Its runs, timed or not, include those on the perfect crystal, but not any shared ones behind its elements' energies and its competing phases."]}}